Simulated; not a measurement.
{"formula": "Hf5Rh6In", "space_group": "Immm", "property": "orbital make-up of the electronic states", "method": {"name": "r²SCAN, with Löwdin's projections of the states", "program": "our DFT code", "known_error": "In our tests on 61 crystals, our DFT code and VASP agreed within 0.05 eV on a centre and 1 point on a share nine times in ten, but another choice of orbitals often changes a share by 10 to 60% of itself, and typically moves a centre by 0.1 eV, or by 0.3 for an early metal's d and 0.7 for a metal's p."}, "notes": ["Our DFT code projects the states on free atoms' orbitals, made orthogonal by Löwdin's method, and our own script averages over energy, so counts and shares are approximate.", "A shell's centre is the mean energy of the middle 80% of its filled states, over all its element's atoms, and its marks are the means around their 10% and 90% points. Its count includes its share of the bonds, so a formally empty shell has one too.", "Energies are from the Fermi level, and states are counted down to −12 eV, or −17 for Hf 5d, In 5s and In 5p. A shell may have gaps between its marks, so its centre is a mean and needn't be a level. Weight in a distant band can pull a mark far out, and the centre too.", "Densities of states are of both spins, and are converged to about 5%, except beside narrow peaks and in dips. Those at the Fermi level are averaged over about 0.1 eV, so beside a steep edge they take in its tail.", "The rest of the states lies in shells that aren't named, such as most elements' outer s, or in no orbital, as between the atoms. Most metals' empty p shells aren't projected on, so their neighbours' counts and shares take in part of that weight.", "These states are calculated without spin–orbit coupling, which would split Hf 5d and In 5p."], "structure": {"cell": {"a": 4.669, "b": 6.233, "c": 14.129}, "sites": [["Hf", "2a", 0, 0, 0], ["Hf", "4i", 0, 0, 0.3379], ["Hf", "4j", 0.5, 0, 0.1648], ["Rh", "4h", 0, 0.2612, 0.5], ["Rh", "8l", 0, 0.2474, 0.1745], ["In", "2d", 0.5, 0, 0.5]], "relaxed_in": "r²SCAN", "starting_structure": "a calculated one from the Alexandria database"}, "values": {"filled_shells": {"Hf 5d": {"electrons_per_atom": 2.8, "centre_eV": -3.37, "lower_mark_eV": -5.2, "upper_mark_eV": -0.8}, "Rh 4d": {"electrons_per_atom": 8.3, "centre_eV": -3.31, "lower_mark_eV": -4.8, "upper_mark_eV": -1.7}, "In 5s": {"electrons_per_atom": 1.1, "centre_eV": -6.99, "lower_mark_eV": -8.4, "upper_mark_eV": -2.5}, "In 5p": {"electrons_per_atom": 2.4, "centre_eV": -3.62, "lower_mark_eV": -6.0, "upper_mark_eV": -0.6}}, "states_at_the_fermi_level_per_eV_per_atom": 0.59, "mean_states_per_eV_per_atom_in_ranges_from_the_fermi_level": {"−1.5 to 0 eV": 0.41, "−0.3 to 0 eV": 0.51, "0 to 0.3 eV": 0.74, "0 to 1.5 eV": 0.88}, "shares_at_the_fermi_level_percent": {"Hf 5d": 42, "Rh 4d": 39, "In 5p": 4, "In 5s": 1, "the rest": 13}, "states_at_the_fermi_level_per_eV_per_atom_of_its_element": {"Hf 5d": 0.6, "Rh 4d": 0.47, "In 5s": 0.054, "In 5p": 0.31}}, "ground_state": {"method": "r²SCAN", "program": "our DFT code", "energy_above_hull_meV_per_atom": 43, "magnetic_order": "none"}, "notes_on_the_results": {"notes": ["Within 1.5 eV of the Fermi level the density of states, per eV and atom and averaged over about 0.1 eV, is highest (1.12) at +1.25 eV. Within 1.5 eV of the Fermi level it is lowest (0.20) at −1.00 eV."]}, "run_times": {"this_property": ["Our DFT code, r²SCAN single point with density of states (12 atoms, 8×8×8 k-mesh, 15×15×15 k-mesh for the density of states): 59 s on 16 vCPUs (AMD EPYC)."]}}